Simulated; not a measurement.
{"formula": "BaPtBi2", "space_group": "Cmmm", "property": "optical response and colour of a metal", "method": {"name": "r²SCAN+rVV10", "program": "dft", "known_error": "In our tests on 21 metals, its reflectance near 633 nm missed the measured one by 4 percentage points in the median, but by 19 to 28 in copper, TiN and AuAl₂, and in an earlier test by 38 in VN."}, "notes": ["The spectrum is that of independent particles, without local fields or spin–orbit coupling. The free electrons' damping isn't calculated, but taken as 0.1 eV. The transitions between bands are smeared by 0.1 eV, and their lifetimes, which would smooth peaks and dips, are left out.", "A reflectance is a flat surface's at normal incidence, and the colour is that of its mirror reflection in daylight. They and ε are means over polarisations. The film is free-standing and has that mean ε, and the sunlight is AM1.5G. The sphere is far smaller than the wavelength, and a value for a range is a mean over photon energy.", "The lowest plasmon is taken as the first energy at which ε₁ rises through zero with an ε₂ under 2, or under 5 if that zero is sharp. The strongest peak of energy loss can lie far higher. Over 8 eV ε₁ often grazes zero, so the plasmon can be many eV wide, and another zero could have counted. Its energy hasn't been tested against measurement."], "values": {"unscreened_plasma_energy_of_free_electrons_eV": 2.73, "least_unscreened_plasma_energy_over_polarisations_eV": 2.35, "polarisation_of_plasmon_and_onset": "along a", "lowest_plasmon_eV": 10.38, "interband_onset_eV": null, "reflectance_percent": {"450 nm": 43, "550 nm": 47, "633 nm": 49, "650 nm": 48}, "permittivity_at_633_nm": {"ε1": 3.8, "ε2": 18}, "interband_ε2": {"0.5 eV": 24, "0.75 eV": 17, "1 eV": 29, "1.25 eV": 29, "1.5 eV": 19, "2 eV": 18, "3 eV": 11, "5 eV": 8.6}, "colour_CIELAB": {"L*": 74, "a*": 1, "b*": 5, "C*": 5}, "sunlight_absorbed_by_an_opaque_piece_percent": 49, "daylight_through_a_10_nm_film_percent": 30, "width_of_hyperbolic_range_eV": 0.0, "absorption_of_a_small_sphere_in_water_um2_per_um3": {"400 to 700 nm": 17, "700 to 1350 nm": 6.0}, "mean_interband_ε2_from_800_to_2500_nm": 24}, "structure": {"cell": {"a": 6.278, "b": 8.891, "c": 4.395}, "sites": [["Ba", "2a", 0, 0, 0], ["Pt", "2b", 0.5, 0, 0], ["Bi", "4j", 0, 0.3099, 0.5]], "relaxed_in": "r²SCAN+rVV10", "starting_structure": "a calculated one from the Alexandria database"}, "ground_state": {"method": "r²SCAN+rVV10", "program": "dft", "energy_above_hull_meV_per_atom": 12, "magnetic_order": "none"}, "notes_on_the_results": {"notes": ["The free electrons' plasma energy is 2.73 eV (3.3 along a, 2.4 along b and 2.3 along c). The plasmon is given for light polarised along a, where the crystal conducts best. That polarisation's ε₁ first rises through zero at 1.75 eV, but with an ε₂ of 9.6 that is too damped to count as a plasmon. The lowest zero that is sharp, or has little loss, is the plasmon at 10.38 eV.", "Up to 8 eV, the mean ε₂ of the transitions between bands has local peaks of 33 at 1.1 eV and 14 at 4.0 eV. For light polarised along a, the ε₂ of the transitions between bands is already over 1 at 0.3 eV, the lowest energy that is looked at, so no onset is given. A clear window, in which it stays under 1 just above the plasmon, is looked for only where the plasmon lies under 5 eV.", "At 633 nm, by axis, ε is 0.95 + 12i along a, 7.7 + 19i along b and 2.6 + 24i along c. Depending on the polarisation, it reflects 44% along a, 48% along b and 55% along c, a contrast of 11 points.", "The absorption of a small sphere of it in water has no strong, clear peak between 0.5 and 5 eV, but rises to 61 μm² per μm³ by 5 eV. The sphere's plasmon needs ε₁ near −3.5 and a small ε₂.", "From 0.41 eV to 1.74 eV, ε₁ is negative for one polarisation and positive for another, and that is the widest of several such stretches. But to count as hyperbolic it has to be larger in size than ε₂ in both, and no such range is 0.05 eV wide. Within that stretch it comes nearest at 0.46 eV, where ε is −34 + 69i along a, −0.36 + 19i along b and 6.7 + 12i along c.", "The remaining notes are on the crystal's structure and ground state.", "The crystal lies 12 meV per atom above another structure of this formula, one built by analogy with a form of BaPtAs₂, in space group Cmcm."]}, "run_times": {"this_property": ["r²SCAN+rVV10 single point with independent-particle optics (4 atoms, 490 k-points, 245-point k-mesh for the optics, 74 bands, k·p interpolation between the k-points): 75 s on 4 vCPUs (Intel Xeon)."]}}